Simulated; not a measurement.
{"formula": "Nb4SiC2", "space_group": "Cmcm", "property": "optical response and colour of a metal", "method": {"name": "r²SCAN", "program": "dft", "known_error": "In our tests on 21 metals, its reflectance near 633 nm missed the measured one by 4 percentage points in the median, but by 19 to 28 in copper, TiN and AuAl₂, and in an earlier test by 38 in VN."}, "notes": ["The spectrum is that of independent particles, without local fields or spin–orbit coupling. The free electrons' damping isn't calculated, but taken as 0.1 eV. The transitions between bands are smeared by 0.1 eV, and their lifetimes, which would smooth peaks and dips, are left out.", "A reflectance is a flat surface's at normal incidence, and the colour is that of its mirror reflection in daylight. They and ε are means over polarisations. The film is free-standing and has that mean ε, and the sunlight is AM1.5G. The sphere is far smaller than the wavelength, and a value for a range is a mean over photon energy.", "The lowest plasmon is taken as the first energy at which ε₁ rises through zero with an ε₂ under 2, or under 5 if that zero is sharp. The strongest peak of energy loss can lie far higher. Over 8 eV ε₁ often grazes zero, so the plasmon can be many eV wide, and another zero could have counted. Its energy hasn't been tested against measurement."], "structure": {"cell": {"a": 3.301, "b": 10.445, "c": 11.081}, "sites": [["Nb", "4a", 0, 0, 0], ["Nb", "4c", 0, 0.4251, 0.25], ["Nb", "8f", 0, 0.2672, 0.6099], ["Si", "4c", 0, 0.1071, 0.25], ["C", "8f", 0, 0.3632, 0.0622]], "relaxed_in": "r²SCAN", "starting_structure": "a calculated one from the Alexandria database"}, "values": {"unscreened_plasma_energy_of_free_electrons_eV": 3.02, "least_unscreened_plasma_energy_over_polarisations_eV": 2.78, "polarisation_of_plasmon_and_onset": "along a", "lowest_plasmon_eV": 21.85, "interband_onset_eV": null, "reflectance_percent": {"450 nm": 50, "550 nm": 57, "633 nm": 59, "650 nm": 59}, "permittivity_at_633_nm": {"ε1": 0.65, "ε2": 29}, "interband_ε2": {"0.5 eV": 86, "0.75 eV": 63, "1 eV": 43, "1.25 eV": 30, "1.5 eV": 29, "2 eV": 28, "3 eV": 14, "5 eV": 12}, "colour_CIELAB": {"L*": 80, "a*": 1, "b*": 6, "C*": 6}, "sunlight_absorbed_by_an_opaque_piece_percent": 41, "daylight_through_a_10_nm_film_percent": 19, "width_of_hyperbolic_range_eV": 0.0, "absorption_of_a_small_sphere_in_water_um2_per_um3": {"400 to 700 nm": 13, "700 to 1350 nm": 4.1}, "mean_interband_ε2_from_800_to_2500_nm": 48}, "ground_state": {"method": "r²SCAN", "program": "dft", "energy_above_hull_meV_per_atom": 51, "magnetic_order": "none"}, "notes_on_the_results": {"notes": ["The free electrons' plasma energy is 3.02 eV (3.2 along a, 2.8 along b and 3.0 along c). The plasmon is given for light polarised along a, where the crystal conducts best. That polarisation's ε₁ first rises through zero at 0.28 eV, but with an ε₂ of 114 that is too damped to count as a plasmon. The lowest zero that is sharp, or has little loss, is the plasmon at 21.85 eV.", "Up to 8 eV, the mean ε₂ of the transitions between bands has a local peak of 86 at 0.5 eV. For light polarised along a, the ε₂ of the transitions between bands is already over 1 at 0.3 eV, the lowest energy that is looked at, so no onset is given. A clear window, in which it stays under 1 just above the plasmon, is looked for only where the plasmon lies under 5 eV.", "At 633 nm, by axis, ε is 2.2 + 23i along a, −1.6 + 26i along b and 1.4 + 38i along c. Depending on the polarisation, it reflects 55% along a, 59% along b and 63% along c, a contrast of 8 points.", "The absorption of a small sphere of it in water has no strong, clear peak between 0.5 and 5 eV, but rises to 43 μm² per μm³ by 5 eV. The sphere's plasmon needs ε₁ near −3.5 and a small ε₂.", "From 5.30 eV to 6.62 eV, ε₁ is negative for one polarisation and positive for another, and that is the widest of several such stretches. But to count as hyperbolic it has to be larger in size than ε₂ in both, and no such range is 0.05 eV wide. Within that stretch it comes nearest at 6.00 eV, where ε is −0.23 + 9.9i along a, −2.4 + 9.5i along b and 1.4 + 9.7i along c."]}, "run_times": {"this_property": ["r²SCAN single point with independent-particle optics (14 atoms, 324 k-points, 100 empty bands): 32 min on 4 vCPUs (AMD EPYC)."]}}